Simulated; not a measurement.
{"formula": "Ba3Bi2Sb4", "space_group": "C2/m", "property": "Mössbauer parameters", "of": {"nucleus": "121Sb"}, "method": {"name": "r²SCAN+rVV10", "program": "dft", "known_error": "In our tests its isomer shifts missed 16 measured ones by 0.5 mm/s on average, and its quadrupole couplings missed 83 measured ones of various elements, three of them Sb's, by 10% in the median."}, "notes": ["The parameters are for atoms at rest. Velocities are for the γ ray of 37.13 keV. The coupling is eQVzz, for the ground level's tabulated quadrupole moment Q of −543 mb (Stone, IAEA, INDC(NDS)-0833, 2021). A site's number counts its element's sites in the structure's order.", "The isomer shift is against InSb, from the density at the nucleus by a straight line that is fitted to the measured shifts of 16 sites. In our tests that line put InSb itself at +0.47 mm/s, and not at zero. How well it ranks similar crystals hasn't been tested.", "Spin–orbit coupling is left out, which can move the gradients at and beside Bi and Sb. In our tests it moved some heavy elements' by next to nothing, and Bi's in Bi₂Se₃ by over half."], "values": {"sites": {"Sb1": {"isomer_shift_mm_per_s": -1.92, "quadrupole_coupling_mm_per_s": 13.29, "Vzz_1e21_V_per_m2": -30.3, "asymmetry": 0.32, "Vzz_axis": "at 79° to its shortest bond (to Sb)"}, "Sb2": {"isomer_shift_mm_per_s": -1.99, "quadrupole_coupling_mm_per_s": 13.56, "Vzz_1e21_V_per_m2": -30.9, "asymmetry": 0.34, "Vzz_axis": "at 81° to its shortest bond (to Sb)"}}, "mean_isomer_shift_mm_per_s": -1.95}, "structure": {"cell": {"a": 13.274, "b": 5.131, "c": 10.178, "beta": 105.18}, "sites": [["Ba", "2a", 0, 0, 0], ["Ba", "4i", 0.3371, 0, 0.3311], ["Bi", "4i", 0.3707, 0, 0.7109], ["Sb", "4i", 0.0372, 0, 0.3764], ["Sb", "4i", 0.2929, 0, 0.9673]], "relaxed_in": "r²SCAN+rVV10", "starting_structure": "a calculated one from the Alexandria database"}, "ground_state": {"method": "r²SCAN+rVV10", "program": "dft", "energy_above_hull_meV_per_atom": 93, "magnetic_order": "none"}, "notes_on_the_results": {"notes": ["By Löwdin's projections, Sb1's valence shell holds 1.70 s and 3.43 p electrons, of which the p orbital along the axis of Vzz holds 1.38 electrons, and the two across it 1.02 each on average; Sb2's valence shell holds 1.70 s and 3.42 p electrons, of which the p orbital along the axis of Vzz holds 1.38 electrons, and the two across it 1.02 each on average. These counts move charge from anions to cations, so they compare only between sites with like neighbours, and to about 0.03 electron. In our tests such counts followed large changes of a gradient, but not always those of about 10%. In a few test crystals an s electron was worth about −19 mm/s of shift, and a p electron +1."]}, "run_times": {"this_property": ["r²SCAN+rVV10 single point with electric field gradients, 2 runs (9 atoms): 41 s (675 k-points) and 45 s (1,280 k-points) on 16 vCPUs (Intel Xeon).", "r²SCAN+rVV10 single point (9 atoms, 288 k-points): 19 s on 16 vCPUs (Intel Xeon).", "Together these used 28 vCPU-minutes."]}}